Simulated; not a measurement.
{"formula": "RbTlTeSe4", "space_group": "Cm", "property": "spin–orbit splittings at the band edges", "method": {"name": "r²SCAN with spin–orbit coupling", "program": "dft", "known_error": "In our tests on 11 semiconductors with no atom heavier than tellurium, r²SCAN's split-off energies were typically 5% under the measured ones (in Carrier and Wei, arXiv:cond-mat/0403409), while its gaps are usually too narrow, and its spin splittings have had only one test against measurement (Sakano et al., arXiv:1205.3005)."}, "notes": ["The bands, and so the gap, were made self-consistent with spin–orbit coupling, with no atom moved.", "Coordinates of k are in the reciprocal axes of the conventional cell.", "The remaining notes are on the crystal's structure and ground state.", "Without spin–orbit coupling, a narrow gap in r²SCAN+rVV10 of a compound of Sb, Te, Hg or Tl can be too wide as well as too narrow."], "structure": {"cell": {"a": 10.76, "b": 8.53, "c": 5.177, "beta": 116.24}, "sites": [["Rb", "2a", 0, 0, 0], ["Tl", "2a", 0.3589, 0, 0.6734], ["Te", "2a", 0.6719, 0, 0.3176], ["Se", "4b", 0.0795, 0.2661, 0.5787], ["Se", "4b", 0.2581, 0.2579, 0.0592]], "relaxed_in": "r²SCAN+rVV10", "starting_structure": "a guess, made by putting other elements into another crystal's structure, and relaxing or resizing it with learned potentials"}, "values": {"r²SCAN_gap_without_the_coupling_eV": 0.92, "r²SCAN_gap_with_the_coupling_eV": 0.87, "valence_top_at": "near k = (0.17, 0.31, −0.3)", "conduction_bottom_at": "near k = (1, 0.46, −0.5)", "valence_spin_splitting_meV": 46, "conduction_spin_splitting_meV": 28}, "ground_state": {"method": "r²SCAN+rVV10", "program": "dft", "energy_above_hull_meV_per_atom": 3, "magnetic_order": "none"}, "notes_on_the_results": {"notes": ["Without the coupling, neither edge is a threefold level that lies clear of the other bands, so no split-off energy is given.", "Spins at the valence edge: the band's two branches lie 46 meV apart. The edge is a valley away from the k-points at which time reversal makes them meet, so it has no linear coefficient. Of such points the band comes nearest to the edge at Γ, 3.1 meV lower, near which its branches part by 2αk, with α of 0.16 eV Å along [0 1 0] and next to nothing across it.", "Spins at the conduction edge: the band's two branches lie 28 meV apart, with their spins roughly along [1 0 2]. The edge is a valley away from the k-points at which time reversal makes them meet, so it has no linear coefficient. Of such points the band comes nearest to the edge at the zone-boundary point k = (1, 0, −0.5), 241 meV higher, near which its branches part by 2αk, with α of 0.25 eV Å along [0 1 0], 0.11 roughly along [3 0 1], and next to nothing at right angles to both."]}, "run_times": {"this_property": ["r²SCAN single point, 2 runs (7 atoms): 11 s (45 k-points) and 42 s (180 k-points) on 4 vCPUs (Intel Xeon).", "r²SCAN single point with band energies (7 atoms, 120 k-points, bands at 190 k-points): 20 s on 16 vCPUs (Intel Xeon).", "r²SCAN single point with band energies, 2 runs (7 atoms, 120 k-points): 38 s (bands at 51 k-points) and 56 s (bands at 93 k-points) on 4 vCPUs (Intel Xeon).", "r²SCAN+SOC single point with band energies (7 atoms, 90 k-points, with a search for the band edges over many further k-points): 45 s on 16 vCPUs (Intel Xeon).", "Together these used 27 vCPU-minutes."]}}